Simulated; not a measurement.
{"formula": "LaCrO4F", "space_group": "C2/m", "property": "band gap under pressure", "method": {"name": "r²SCAN, from cells of slightly less and more volume with the shape and atoms relaxed, at 0 K", "program": "dft", "known_error": "In our tests of r²SCAN on nine mostly stiff crystals without moments, the gap's dE/d ln V was on average 1.0 eV from the measured one and its dE/dP 7 meV per GPa, though a soft crystal's error per GPa can be many times that."}, "notes": ["The remaining notes are on the crystal's structure and ground state.", "In a chromate or an alkali metal's vanadate, the gap in r²SCAN can be too wide, as four were by 15 to 23% in our tests."], "caution": "Some of these results are doubtful; see the notes after them.", "values": {"gap_slope_with_pressure_meV_per_GPa": null, "gap_slope_with_log_volume_eV": null, "least_direct_gap_slope_with_log_volume_eV": null, "hydrostatic_bulk_modulus_GPa": 55.5}, "structure": {"cell": {"a": 9.656, "b": 7.538, "c": 6.864, "beta": 105.72}, "sites": [["La", "4i", 0.2074, 0, 0.1159], ["Cr", "4i", 0.3517, 0, 0.7281], ["O", "4i", 0.2624, 0, 0.4926], ["O", "4i", 0.4778, 0, 0.2511], ["O", "8j", 0.1924, 0.3269, 0.1502], ["F", "4i", 0.0183, 0, 0.8203]], "relaxed_in": "r²SCAN", "starting_structure": "a calculated one from the Alexandria database"}, "ground_state": {"method": "r²SCAN", "program": "dft", "energy_above_hull_meV_per_atom": 11, "band_gap_eV": 2.81, "magnetic_order": "none"}, "notes_on_the_results": {"notes": ["With 2% less and more volume (steps of 0.02 in ln V), and the shape and atoms relaxed, the pressure changes by +1.10 and −1.12 GPa, which is a bulk modulus of 55.5 GPa. Each 1% of volume changes a by 0.47%, b by 0.26% and c by 0.32%, and the angles too.", "The r²SCAN gap changes by +32 meV when squeezed and by −17 meV when stretched. Those make no single slope. The squeezed side alone gives a dE/d ln V of −1.59 eV and the stretched side −0.83, and neither counts as a result.", "The least direct gap changes by +41 meV when squeezed and by −29 meV when stretched. Those make no single slope. The squeezed side alone gives a dE/d ln V of −2.05 eV and the stretched side −1.45, and neither counts as a result.", "Its elastic constants didn't settle whether the structure is mechanically stable, and these results are for it with its symmetry kept."]}, "run_times": {"this_property": ["r²SCAN relaxation in a fixed cell, 9 runs (14 atoms, 180 k-points): from 15 s (4 steps) to 25 s (6 steps) on 16 vCPUs (AMD EPYC), summing to 2.9 min.", "r²SCAN single point with band energies, 3 runs (14 atoms, 45 k-points, bands at 55 k-points): 6 to 10 s each on 16 vCPUs (AMD EPYC), summing to 24 s.", "Together these used 53 vCPU-minutes."]}}